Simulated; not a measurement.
{"formula": "Sr3Fe2RhO9", "space_group": "P4/mmm", "property": "magnetocrystalline anisotropy and orbital moments", "method": {"name": "r²SCAN with spin–orbit coupling, by second variation with a local stand-in for r²SCAN's exchange–correlation kernel in the spins' response", "program": "dft", "known_error": "On 20 ferromagnetic metals in our tests, given their measured structures and orders, it had the measured easy direction for 15 and the anisotropy constant within a factor of two for 10, but another order can reverse its sign."}, "notes": ["The finest k-mesh has 1,600 points, with 104 empty bands and a smearing of 0.1 eV.", "An element's sites are numbered as they come in the structure.", "The remaining notes are on the crystal's structure and ground state.", "r²SCAN+U can choose the wrong magnetic order, or give one to a crystal that really has none."], "caution": "The crystal's structure or ground state is in some doubt; see the notes after the results.", "structure": {"cell": {"a": 3.871, "c": 11.756}, "sites": [["Sr", "1a", 0, 0, 0], ["Sr", "2g", 0, 0, 0.3231], ["Fe", "2h", 0.5, 0.5, 0.1638], ["Rh", "1d", 0.5, 0.5, 0.5], ["O", "1c", 0.5, 0.5, 0], ["O", "2e", 0, 0.5, 0.5], ["O", "2h", 0.5, 0.5, 0.3311], ["O", "4i", 0, 0.5, 0.165]], "relaxed_in": "r²SCAN+U (U = 2.5 eV on Fe)", "starting_structure": "a calculated one, made by putting other elements into a structure from the Materials Project or the Crystallography Open Database and relaxing it with the learned potential PET-OMat"}, "values": {"anisotropy_constant_MJ_per_m3": null}, "ground_state": {"method": "r²SCAN+U", "program": "dft", "energy_above_hull_meV_per_atom": 26, "magnetic_order": "ferromagnetic"}, "notes_on_the_results": {"notes": ["None of the figures below is given as a value, since it is an oxide or a halide that comes out as a metal, which is often false and then spoils the anisotropy.", "Spin–orbit coupling is added to the collinear state by second variation. In r²SCAN the spin moments within atomic spheres are Fe 3.31, Rh 0.83, O1 0.11, O2 0.21, O3 0.14, O4 0.14 μB. This calculation leaves out the U, so its moments and gap differ from the ground state's. The net spin moment gives μ₀M = 0.64 T. The magnetic atoms are taken to be those of Fe and Rh.", "The easy axis comes out as c. Spins at right angles to it, along a, cost 0.285 meV per magnetic atom more, so K = 0.78 MJ/m³, to within about 0.05 from the k-points and their smearing.", "Orbital moments within atomic spheres, in second variation, with the spins along c and then along a, and positive where parallel to the atom's spin: Fe 0.007 and 0.013; Rh 0.043 and 0.053; O2 0.007 and 0.007; O3 0.003 and 0.004; O4 0.003 and 0.001 μB.", "The remaining notes are on the crystal's structure and ground state.", "Another structure of this formula, one from Alexandria in space group P-3m1, lies 13 meV per atom below the crystal.", "The Fe and Rh ions lie on a symmetry axis and, by a rough count from the net moment, may have their d level partly filled, and no run started from a Jahn–Teller distortion that alternates from ion to ion. So r²SCAN+U could have missed a gap that needs such a distortion, or an order of the orbitals or charges.", "The crystal comes out as a metal with its U, which suits insulators: a U favours moments, and an order of charges or orbitals that would open a gap can be missed.", "The ground state leaves out spin–orbit coupling, which is strong on Rh, and can change or remove the moments, and with them the order and any gap."]}, "run_times": {"this_property": ["r²SCAN single point with force-theorem magnetic anisotropy, 2 runs (15 atoms, 200 k-points, spin-polarised): 45 s and 89 s (1,600-point k-mesh for the non-self-consistent bands) on 16 vCPUs (AMD EPYC).", "pymatgen, Ewald sums of magnetic dipoles: 2 s on 4 vCPUs (AMD EPYC).", "Together these used 36 vCPU-minutes."]}}